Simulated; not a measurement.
{"formula": "Th2Fe7", "space_group": "R-3m", "property": "Bader charges", "method": {"name": "r²SCAN, with Bader's analysis of the density", "program": "our DFT code", "known_error": "In our tests on over 100 crystals, our DFT code's and VASP's mean charges of an element differed by 0.01 e in the median, and by about 0.3 e at most, in perchlorates, where our DFT code's match a calculation with all the electrons."}, "notes": ["Sites are numbered by element in the order of the structure's list, and are given only where an element's atoms differ by 0.05 e or more.", "A Bader charge is not an oxidation state: in a salt it's usually smaller, and in an alloy it also counts how the atoms share the space.", "Our own script averages the atoms' charges, and gives any maximum of the density on a bond between two like atoms of a non-metal or metalloid to those atoms.", "Electrons between the atoms, as in an electride, count as an atom's unless the density has a maximum there.", "The values leave out spin–orbit coupling.", "The remaining notes are on the crystal's structure and ground state.", "r²SCAN puts the magnetic metals Cr, Fe and Co too low in energy beside many of their compounds, so one that has been made can seem unstable, most of all where that element is among its competing phases.", "r²SCAN can give a metal moments that are too large, or that the real one lacks, and can choose the wrong order."], "structure": {"cell": {"a": 5.172, "c": 37.274}, "sites": [["Th", "6c", 0, 0, 0.3514], ["Th", "6c", 0, 0, 0.4494], ["Fe", "3a", 0, 0, 0], ["Fe", "6c", 0, 0, 0.1122], ["Fe", "6c", 0, 0, 0.2218], ["Fe", "9d", 0.5, 0, 0.5], ["Fe", "18h", 0.1684, 0.8316, 0.7243]], "relaxed_in": "r²SCAN", "starting_structure": "a calculated one from the Materials Project"}, "values": {"mean_charges_e": {"Th": 1.26, "Fe": -0.36}, "charges_of_unlike_sites_e": {"Th1": 1.0, "Th2": 1.52, "Fe1": -0.49, "Fe2": -0.31, "Fe3": -0.32, "Fe4": -0.32, "Fe5": -0.39}, "mean_basin_volumes_Å3": {"Th": 21.8, "Fe": 14.3}}, "ground_state": {"method": "r²SCAN", "program": "our DFT code", "energy_above_hull_meV_per_atom": 35, "magnetic_order": "ferromagnetic"}, "run_times": {"this_property": ["Our DFT code, r²SCAN single point with Bader charges (18 atoms, 392 k-points, spin-polarised): 2.4 min on 16 vCPUs (Intel Xeon)."]}}